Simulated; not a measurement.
{"formula": "Na2Yb(CO3)2F", "space_group": "C2/c", "property": "refractive index and optical absorption", "method": {"name": "r²SCAN by independent particles, moved to HSE06's gap, without excitons, local fields, phonons or spin–orbit coupling", "program": "dft", "known_error": "We have no test on compounds of ytterbium, and in our tests on 54 other crystals with direct gaps over 1.2 eV, it missed the refractive index measured below the gap by 3% on average."}, "notes": ["Spin–orbit coupling, which is left out, splits a partly filled f shell, and may change the gap and this spectrum markedly.", "The onsets share the error of HSE06's gap. We have no test on such magnets, and in our tests on 44 magnetic insulators of 3d metals HSE06 missed the measured gap by 0.7 eV on average.", "The remaining notes are on the crystal's structure and ground state.", "r²SCAN binds trivalent Yb too weakly, by about 0.6 eV for each Yb atom beyond its usual error, and divalent YbCl₂ by 0.4, in our tests against measurement. It also puts Yb's filled 4f levels too high, which narrows the gap of a compound of divalent Yb or closes it.", "Beside the open 4f shell of trivalent Ce, Eu or Yb, the gap in r²SCAN usually opens at the 4f levels, and was 4 to 8 times too narrow in our tests on five oxides.", "r²SCAN can choose the wrong magnetic order, or give one to a crystal that really has none."], "caution": "Some of these results are doubtful; see the notes after them.", "values": {"refractive_index_at_long_wavelengths": 1.54, "electronic_permittivity": 2.38, "refractive_index_at_589_nm": 1.56, "refractive_index_at_589_nm_by_polarisation": {"at 14° from c": 1.52, "along b": 1.58, "at 17° from a": 1.59}, "birefringence_at_long_wavelengths": 0.064, "birefringence_at_589_nm": 0.07, "abbe_number": 47, "onset_of_direct_absorption_at_1_per_μm_eV": 4.15, "onset_above_band_gap_eV": 0.0, "onset_of_direct_absorption_at_10_per_μm_eV": 4.15, "direct_absorption_at_589_nm_per_μm": 0, "efficiency_of_an_ideal_solar_cell_0.5_μm_thick_by_direct_absorption_percent": 0.0}, "structure": {"cell": {"a": 17.313, "b": 6.052, "c": 11.199, "beta": 92.73}, "sites": [["Na", "8f", 0.1113, 0.0936, 0.3779], ["Na", "8f", 0.2543, 0.0951, 0.1367], ["Yb", "8f", 0.06, 0.3402, 0.6268], ["C", "8f", 0.0601, 0.2074, 0.1145], ["C", "8f", 0.2086, 0.4155, 0.5825], ["O", "8f", 0.0031, 0.3206, 0.0654], ["O", "8f", 0.0746, 0.0126, 0.0807], ["O", "8f", 0.1006, 0.3053, 0.1974], ["O", "8f", 0.154, 0.4176, 0.4978], ["O", "8f", 0.1949, 0.2989, 0.6761], ["O", "8f", 0.2307, 0.0279, 0.9273], ["F", "8f", 0.059, 0.2498, 0.8189]], "relaxed_in": "r²SCAN", "starting_structure": "a calculated one from the Materials Project"}, "ground_state": {"method": "r²SCAN", "program": "dft", "energy_above_hull_meV_per_atom": 14, "magnetic_order": "ferromagnetic", "kind_of_order_is_decided_in_this_method": false}, "notes_on_the_results": {"notes": ["The shift to HSE06's gap, of 3.44 eV, is probably set by d or f levels. It would then be false for the other transitions, and this spectrum far from the real one.", "Every transition is moved up by 3.44 eV, which makes the least direct gap 4.15 eV, as in HSE06. That is also its band gap, to within 0.02 eV.", "The transition across r²SCAN's least direct gap, at Γ, is forbidden or nearly so: its Kane energy 2|p|²/m is under 0.01 eV. No transition at that point up to 3.0 eV higher has a mean Kane energy of 1 eV. But absorption is strong just above that gap, so the transition across the least direct gap doesn't describe the edge.", "The polarisations' onsets lie close together: their spread, from where one reaches 1 per μm to where all do, is 0.03 eV.", "Up to 11 eV, the mean ε₂, smoothed by 0.1 eV, has a peak of 0.46 at 4.6 eV.", "The shift exceeds the gap that it corrects, so the strength of the absorption near the edge is uncertain. Where that absorption is strong, the index is uncertain too, even at long wavelengths. In a magnet one shift for all transitions is crude, and those within an ion's own shell, which colour many such crystals, are missing. r²SCAN misplaces the f levels of Yb, so the transitions from or to them are unreliable.", "The remaining notes are on the crystal's structure and ground state.", "The magnetic order is undecided, since the lowest states are too close to rank with confidence."]}, "run_times": {"this_property": ["HSE06 single point with band energies (48 atoms, 12 k-points, bands at 3 k-points, spin-polarised): 26 min on 32 vCPUs (AMD EPYC).", "r²SCAN single point with independent-particle optics (48 atoms, 72 k-points, 151 empty bands, k·p interpolation between the k-points, spin-polarised): 54 min on 16 vCPUs (AMD EPYC).", "r²SCAN single point with independent-particle optics (48 atoms, 72 k-points, 1 k-point for the optics, 80 empty bands, spin-polarised): 8.9 min on 32 vCPUs (AMD EPYC).", "r²SCAN single point with independent-particle optics, with its SCF unconverged (48 atoms, 72 k-points, 1 k-point for the optics, 80 empty bands, spin-polarised): 7.5 min on 16 vCPUs (AMD EPYC).", "Together these used 35 vCPU-hours."]}}